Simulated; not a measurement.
{"formula": "CaSnF6", "space_group": "R-3", "property": "electric field gradients and quadrupole couplings", "method": {"name": "r²SCAN", "program": "dft", "known_error": "In our tests on 74 crystals, 83 quadrupole couplings of various elements lay typically 10% from the measured ones, and within 25% four times in five, though small ones can be far off."}, "notes": ["The gradients are for atoms at rest. Vzz is the tensor's principal value of largest size. A coupling is the size of eQVzz/h, for the isotope's tabulated quadrupole moment Q (Stone, IAEA, INDC(NDS)-0833, 2021).", "Spin–orbit coupling is left out, which can move the gradients at and beside Sn. In our tests it moved some heavy elements' by next to nothing, and Bi's in Bi₂Se₃ by over half.", "The remaining notes are on the crystal's structure and ground state.", "The gap of a halide in r²SCAN is typically 25 to 35% too narrow, by our tests."], "values": {"sites": {"Ca": {"Vzz_1e21_V_per_m2": -0.33, "asymmetry": 0.0, "Vzz_axis": "along c", "isotope": "43Ca", "quadrupole_coupling_size_MHz": 0.326, "highest_NQR_line_MHz": 0.07}, "Sn": {"Vzz_1e21_V_per_m2": -0.41, "asymmetry": 0.0}, "F": {"Vzz_1e21_V_per_m2": 11.8, "asymmetry": 0.05}}}, "structure": {"cell": {"a": 5.669, "c": 14.714}, "sites": [["Ca", "3a", 0, 0, 0], ["Sn", "3b", 0, 0, 0.5], ["F", "18f", 0.0238, 0.4202, 0.2442]], "relaxed_in": "r²SCAN", "starting_structure": "a calculated one from the Materials Project"}, "ground_state": {"method": "r²SCAN", "program": "dft", "energy_above_hull_meV_per_atom": 0, "magnetic_order": "none"}, "run_times": {"this_property": ["r²SCAN single point with electric field gradients (8 atoms, 7×7×7 k-mesh): 6 s on 4 vCPUs (AMD EPYC)."]}}